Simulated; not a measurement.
{"formula": "Fe3NiRh2", "space_group": "Cmmm", "property": "plasma frequency and Fermi velocity", "method": {"name": "r²SCAN", "program": "The DFT code and BoltzTraP2 26.3.1", "known_error": "In our tests on 28 metals, its plasma frequencies missed the measured ones by 13% in the median and were mostly too high, most of all in the magnets Fe and FeSn, at 1.7 and 2.6 times the measured."}, "notes": ["BoltzTraP2 interpolated the bands from 4064 irreducible k-points. The sums over the Fermi surface are at 300 K, without spin–orbit coupling. The plasma frequency is Drude's, unscreened. All electrons are taken to have one mean free path λ, which isn't calculated. Correlations that make electrons heavier are left out.", "These are the figures of the magnetic order that is given, and can change much with that order.", "The remaining notes are on the crystal's structure and ground state.", "r²SCAN puts the magnetic metals Cr, Fe and Co too low in energy beside many of their compounds, so one that has been made can seem unstable, most of all where that element is among its competing phases.", "r²SCAN can give a metal moments that are too large, or that the real one lacks, and can choose the wrong order."], "caution": "The crystal's structure or ground state is in some doubt; see the notes after the results.", "structure": {"cell": {"a": 4.031, "b": 12.085, "c": 6.325}, "sites": [["Fe", "4k", 0, 0, 0.247], ["Fe", "8n", 0, 0.3303, 0.2434], ["Ni", "4i", 0, 0.1689, 0], ["Rh", "2b", 0.5, 0, 0], ["Rh", "2c", 0.5, 0, 0.5], ["Rh", "4j", 0, 0.1665, 0.5]], "relaxed_in": "r²SCAN", "starting_structure": "a calculated one from the Alexandria database"}, "values": {"plasma_frequency_eV": 5.03, "rms_fermi_velocity_1e5_m_per_s": 3.85, "resistivity_times_mean_free_path_1e-16_ohm_m2": 10.6, "lowest_plasma_frequency_eV": 4.76, "highest_plasma_frequency_eV": 5.33, "resistivity_times_mean_free_path_along_best_axis_1e-16_ohm_m2": 9.5, "resistivity_times_mean_free_path_along_worst_axis_1e-16_ohm_m2": 11.3, "spin_polarisation_of_current_percent": 56}, "ground_state": {"method": "r²SCAN", "program": "dft", "energy_above_hull_meV_per_atom": 79, "magnetic_order": "ferromagnetic"}, "notes_on_the_results": {"notes": ["The plasma frequency is 5.33 eV along a, 4.99 along c and 4.76 along b, with a root mean square of 5.03.", "The resistivity times λ is 9.50 × 10⁻¹⁶ Ω m² along a, 11.3 along b and 11.3 along c, with a harmonic mean of 10.6.", "The mean plasma frequency is 4.44 eV for the majority spin and 2.37 eV for the minority spin, which add in squares. In these sums the two spins have 0.12 and 0.72 states per eV and atom, with root-mean-square velocities of 9.12 and 1.95 × 10⁵ m/s. With one relaxation time, the current's spin polarisation is 56%, in favour of the majority spin.", "The remaining notes are on the crystal's structure and ground state.", "The crystal's relaxation moved far from the starting structure.", "The ground state leaves out spin–orbit coupling, which is strong on Rh, and can change or remove the moments, and with them the order and any gap."]}, "run_times": {"this_property": ["r²SCAN single point with band energies, 30 runs (12 atoms, 540 k-points, spin-polarised): from 20 s (bands at 302 k-points) to 76 s (bands at 160 k-points) on 16 vCPUs, summing to 18 min.", "BoltzTraP2, band interpolation and Boltzmann transport, 4 runs (12 atoms, 21 bands): from 50 s (99 irreducible k-points) to 81 s (1,530 irreducible k-points) on 4 vCPUs (AMD EPYC), summing to 4.2 min.", "BoltzTraP2, band interpolation and Boltzmann transport (12 atoms, 21 bands, 4,064 irreducible k-points): 79 s on 32 vCPUs (AMD EPYC).", "Together these used 5.8 vCPU-hours."]}}